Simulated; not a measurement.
{"formula": "Hf(Se2O5)(SeO4)", "space_group": "Cc", "property": "band gap", "method": {"name": "HSE06, without phonons or spin–orbit coupling, but for the values that name the coupling", "program": "dft", "known_error": "In our tests on crystals other than halides to which it gave 4 to 6 eV, HSE06 missed 14 measured band gaps by 0.4 eV on average, nearly always too narrow, and 28 edges of absorption by as much, either way."}, "notes": ["The change that spin–orbit coupling makes to the gap is from HSE06 made self-consistent with it.", "Coordinates of k are in the reciprocal axes of the conventional cell."], "values": {"band_gap_eV": 5.43, "gap_type": "indirect, but nearly direct", "valence_top_at": "Γ", "conduction_bottom_at": "zone-boundary point k = (0.5, 0.5, −0.5)", "least_direct_gap_eV": 5.45, "least_direct_gap_at": "zone-boundary point k = (0.5, 0.5, −0.5)", "band_gap_with_spin_orbit_eV": 5.42, "least_direct_gap_with_spin_orbit_eV": 5.43}, "structure": {"cell": {"a": 13.9, "b": 6.809, "c": 10.064, "beta": 119.7}, "sites": [["Hf", "4a", 0, 0.1999, 0], ["Se", "4a", 0.1212, 0.4857, 0.8126], ["Se", "4a", 0.2649, 0.0039, 0.2997], ["Se", "4a", 0.3475, 0.393, 0.7044], ["O", "4a", 0.0416, 0.4636, 0.1261], ["O", "4a", 0.049, 0.327, 0.8553], ["O", "4a", 0.1513, 0.0713, 0.1373], ["O", "4a", 0.1516, 0.3166, 0.4139], ["O", "4a", 0.2291, 0.3655, 0.8347], ["O", "4a", 0.3367, 0.1293, 0.718], ["O", "4a", 0.3434, 0.2042, 0.3321], ["O", "4a", 0.4278, 0.3781, 0.6239], ["O", "4a", 0.449, 0.4395, 0.8841]], "relaxed_in": "r²SCAN", "starting_structure": "a calculated one from the Alexandria database"}, "ground_state": {"method": "r²SCAN", "program": "dft", "energy_above_hull_meV_per_atom": 28, "band_gap_eV": 4.31, "band_gap_with_spin_orbit_eV": 4.3, "magnetic_order": "none"}, "run_times": {"this_property": ["HSE06 single point with band energies, 2 runs (26 atoms): 22 s (12 k-points, bands at 1 k-point) and 39 s (16 k-points, bands at 3 k-points) on 16 vCPUs (AMD EPYC).", "HSE06+SOC single point with band energies (26 atoms, 12 k-points, bands at 1 k-point): 1.7 min on 32 vCPUs (AMD EPYC).", "Together these used 70 vCPU-minutes."]}}